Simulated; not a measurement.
{"formula": "VNiPt4", "space_group": "C2/m", "property": "magnetic ground state among collinear orders", "method": {"name": "r²SCAN", "program": "dft", "known_error": "On metals of V to Ni other than oxides and halides in our tests, it told rightly whether a magnet has a net moment or is an antiferromagnet in 82 of 96, made strong magnets' net moments 14% too large on average, and gave moments to 13 of 22 that have no magnetic order. Its competing phases and elements may have used any of our builds. Put on one zero, their energies agreed within 0.13 meV per atom in nine of ten, but about one magnetic run in fifty ended in another state."}, "notes": ["The moments are spins alone, and a site's is that within a sphere whose radius is about 0.4 of its atom's shortest bond.", "A label such as Pt2 counts that element's sites, in the structure's order.", "The values with spin–orbit coupling rest on a further run, with no atom moved and the spins started along c. All the others leave it out.", "Moments that are too large can reverse the polarisation's sign, as they do in iron.", "In our tests r²SCAN made most magnetic metals' net moments too large, a few by over half. A weak moment can be several times too large, and even a large one may not be real."], "caution": "Some of these results are doubtful; see the notes after them.", "values": {"magnetic_order": "ferromagnetic", "kind_of_order_is_decided_in_this_method": false, "net_moment_μB_per_formula_unit": 1.8, "magnetisation_T": 0.25, "site_moments_μB": {"V": 0.79, "Ni": 0.79, "Pt2": 0.09}, "spin_polarisation_at_fermi_level_percent": -1, "with_spin_orbit": {"sizes_of_spin_moments_μB": {"V": 0.72, "Ni": 0.73}, "net_spin_moment_μB_per_formula_unit": 1.64}, "without_it_on_the_same_k_points": {"sizes_of_spin_moments_μB": {"V": 0.79, "Ni": 0.8}, "net_spin_moment_μB_per_formula_unit": 1.81}, "list_of_orders": [{"order": "parallel spins", "energy_meV_per_magnetic_atom": 0}, {"order": "Ni opposed to V (spins opposed in all of the Ni–V pairs at 2.72 Å, all at 3.75 Å and none of the V–V pairs at 4.78 Å) (1.0 μB on V)", "energy_meV_per_magnetic_atom": 0.4}, {"order": "spins opposed in all of the Ni–V pairs at 2.72 Å, none at 3.75 Å and half of the V–V pairs at 4.78 Å (1.0 μB on V)", "energy_meV_per_magnetic_atom": 1.9}]}, "structure": {"cell": {"a": 4.622, "b": 8.38, "c": 4.627, "beta": 107.88}, "sites": [["V", "2a", 0, 0, 0], ["Ni", "2d", 0, 0.5, 0.5], ["Pt", "4g", 0, 0.3399, 0], ["Pt", "4h", 0, 0.1588, 0.5]], "relaxed_in": "r²SCAN", "starting_structure": "a calculated one from the Alexandria database"}, "ground_state": {"method": "r²SCAN", "program": "dft", "energy_above_hull_meV_per_atom": 70}, "notes_on_the_results": {"notes": ["By their coarse meshes of k-points, the list's energies can be several meV off.", "The polarisation is averaged over about 0.1 eV, and is negative since it favours the minority spin.", "The crystal lies 70 meV per atom above another structure of this formula, one built by analogy with a form of NiPt₄Ga, in space group Cmmm.", "The magnetic order is undecided, since the lowest states are too close to rank with confidence. One of them has a net moment of 0.2 μB per formula unit, and the values are for another.", "This is the lowest state found from 11 collinear starts. The list's distances and energies, per V or Ni atom, are from rougher runs with fewer k-points, on the structure relaxed from parallel spins. With the two compared states relaxed and with the full k-points, the best other state lies within 0.1 meV per V or Ni atom of it. The list leaves out further states, from +10.8 up."]}}